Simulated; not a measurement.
{"formula": "RaSrSiS4", "space_group": "P2_1/m", "property": "electric field gradients and quadrupole couplings", "method": {"name": "r²SCAN+rVV10", "program": "dft", "known_error": "In our tests on 74 crystals, 83 quadrupole couplings of various elements lay typically 10% from the measured ones, and within 25% four times in five, though small ones can be far off."}, "notes": ["The gradients are for atoms at rest. Vzz is the tensor's principal value of largest size. A coupling is the size of eQVzz/h, for the isotope's tabulated quadrupole moment Q (Stone, IAEA, INDC(NDS)-0833, 2021). A site's number counts its element's sites in the structure's order.", "We haven't compared a gradient at Ra with measurement, so the known error doesn't cover it.", "The values leave out spin–orbit coupling.", "The remaining notes are on the crystal's structure and ground state.", "Nearly all the compounds of Ra from which the hull is built are copies of like elements' compounds, so a missing competing phase is likelier than usual.", "The gap in r²SCAN+rVV10 is typically 20 to 30% too narrow, by our tests."], "structure": {"cell": {"a": 6.489, "b": 6.751, "c": 8.856, "beta": 109.45}, "sites": [["Ra", "2e", 0.2031, 0.25, 0.4181], ["Sr", "2e", 0.2856, 0.25, 0.9578], ["Si", "2e", 0.7014, 0.25, 0.7999], ["S", "2e", 0.8747, 0.25, 0.0489], ["S", "2e", 0.9043, 0.25, 0.6544], ["S", "4f", 0.4921, 0.5001, 0.7466]], "relaxed_in": "r²SCAN+rVV10", "starting_structure": "a guess, made by putting other elements into another crystal's structure, with its cell estimated from like compounds, by learned potentials and a fit to DFT's volumes"}, "values": {"sites": {"Ra": {"Vzz_1e21_V_per_m2": 12.9, "asymmetry": 0.27}, "Sr": {"Vzz_1e21_V_per_m2": -4.12, "asymmetry": 0.66, "isotope": "87Sr", "quadrupole_coupling_size_MHz": 30.4, "highest_NQR_line_MHz": 4.88}, "Si": {"Vzz_1e21_V_per_m2": 0.22, "asymmetry": 0.37}, "S1": {"Vzz_1e21_V_per_m2": 9.79, "asymmetry": 0.12, "Vzz_axis": "towards a neighbouring Si", "isotope": "33S", "quadrupole_coupling_size_MHz": 16.4, "highest_NQR_line_MHz": 8.23}, "S2": {"Vzz_1e21_V_per_m2": 10.0, "asymmetry": 0.15, "Vzz_axis": "towards a neighbouring Si", "isotope": "33S", "quadrupole_coupling_size_MHz": 16.8, "highest_NQR_line_MHz": 8.45}, "S3": {"Vzz_1e21_V_per_m2": 8.99, "asymmetry": 0.1, "Vzz_axis": "towards a neighbouring Si", "isotope": "33S", "quadrupole_coupling_size_MHz": 15.1, "highest_NQR_line_MHz": 7.56}}}, "ground_state": {"method": "r²SCAN+rVV10", "program": "dft", "energy_above_hull_meV_per_atom": 0, "magnetic_order": "none"}, "notes_on_the_results": {"notes": ["By Löwdin's projections, S1's p orbital along the axis of Vzz holds 1.37 electrons, and the two across it 1.69 each on average; S2's p orbital along the axis of Vzz holds 1.38 electrons, and the two across it 1.69 each on average; S3's p orbital along the axis of Vzz holds 1.38 electrons, and the two across it 1.67 each on average. These counts move charge from anions to cations, so they compare only between sites with like neighbours, and to about 0.03 electron. In our tests such counts followed large changes of a gradient, but not always those of about 10%."]}, "run_times": {"this_property": ["r²SCAN+rVV10 single point with electric field gradients (14 atoms, 120 k-points): 22 s on 16 vCPUs (Intel Xeon).", "r²SCAN+rVV10 single point (14 atoms, 120 k-points): 23 s on 16 vCPUs (Intel Xeon).", "Together these used 12 vCPU-minutes."]}}